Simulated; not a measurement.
{"formula": "WTe2", "space_group": "Pnma", "property": "relaxed structure and ground state", "method": {"name": "SCAN", "program": "VASP 6.6.1", "in_general": "The crystal is relaxed with density functional theory in VASP, a plane-wave PAW code, using SCAN, a meta-GGA functional, with spin. DFT starts from a learned potential's guess (PET-MAD or PET-OMat) where that lies near the starting structure, and from the starting structure too where the guess goes far. A few collinear magnetic orders are tried wherever a moment survives, and the relaxation keeps the starting symmetry unless such an order lowers it. All this is at 0 K, for perfectly ordered crystals, without zero-point energy, spin–orbit coupling, a Hubbard U or long-range dispersion forces. VASP gives the energies, forces and stresses, and our own optimiser moves the atoms and the cell, with the stress corrected for the finite cutoff."}, "structure": {"cell": {"a": 6.254, "b": 3.46, "c": 14.981}, "sites": [["W", "4c", 0.1771, 0.25, 0.0066], ["Te", "4c", 0.0717, 0.25, 0.4028], ["Te", "4c", 0.4186, 0.25, 0.6383]], "relaxed_in": "SCAN", "starting_structure": "a calculated one from the Materials Project", "before_relaxation": {"space_group": "Pmn2_1", "cell": {"a": 3.519, "b": 6.302, "c": 15.006}, "sites": [["W", "2a", 0, 0.044, 0], ["W", "2a", 0, 0.6004, 0.4856], ["Te", "2a", 0, 0.2042, 0.3955], ["Te", "2a", 0, 0.3027, 0.8545], ["Te", "2a", 0, 0.648, 0.0901], ["Te", "2a", 0, 0.8577, 0.6312]]}}, "values": {"volume_Å3_per_atom": 27.02, "density_g_per_cm3": 8.99, "formation_energy_eV_per_atom": -0.074, "band_gap_eV": 0.0, "magnetic_order": "none"}, "notes_on_the_results": {"notes": ["Relaxed WTe₂: space group Pnma, 12 atoms in the primitive cell, 27.02 Å³ per atom, 8.99 g/cm³", "The crystal began in space group Pmn2_1 with 12 atoms in the primitive cell, and ended within 0.03 Å of this higher symmetry.", "Neighbours: W has 6 Te at 2.69 to 2.82 Å and 4 W (2 at 2.82 and 2 at 3.46 Å) [WTe₆ octahedron, angles 76 to 117°]. Te1 has 3 W (2 at 2.81 and 1 at 2.82 Å). Te2 has 3 W (2 at 2.69 and 1 at 2.71 Å).", "The strongest bonds, judged by their lengths, form layers, and the shortest contact between those is Te–Te at 4.33 Å.", "Formation energy: −0.074 eV per atom, from bcc W (space group Im-3m) and trigonal Te (space group P3_121).", "Magnetism: no moments. No lower state came from starting with parallel spins.", "Band gap (SCAN): none, as the valence and conduction bands overlap, by at least 0.24 eV. The density of states at the Fermi level, averaged over about 0.1 eV, is 0.16 per eV per atom."]}, "run_times": {"this_calculation": ["VASP, SCAN single point, 3 runs (12 atoms, light settings): from 5.3 min (84 k-points) to 77 min (84 k-points, spin-polarised) on 4 vCPUs (AMD EPYC), summing to 2.1 h.", "The learned potential PET-OMat, finite-difference Hessian to precondition DFT's relaxation, 3 runs (12 atoms): 10 to 18 s each on 4 vCPUs (AMD EPYC), summing to 40 s.", "VASP, SCAN relaxation, 3 runs (12 atoms): from 9.9 min (64 k-points, 3 steps) to 35 min (64 k-points, 10 steps) on 16 vCPUs, summing to 67 min.", "VASP, SCAN single point with band energies (12 atoms, 140 k-points, bands at 371 k-points): 22 min on 16 vCPUs (AMD EPYC).", "Together these used 32 vCPU-hours."]}}